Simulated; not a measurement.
{"formula": "AgBiF4", "space_group": "P4/mmm", "property": "point defect", "of": {"defect": "S on F's site"}, "method": {"name": "DD-RSH-CAM supercell at one k-point, with the atoms held where r²SCAN left them after a search in PBEsol, and corrected for its size, with a higher spin's energy counted from its closed shell's by a second code", "program": "VASP 6.6.1, with our DFT code for the band gap and the permittivities, our DFT code for the energy of a higher spin against its closed shell, and pydefect 0.10.1 for the correction", "known_error": "Four deep acceptors' levels were 0.4 to 1.2 eV deeper than measured. None of those checks against measurement had a state whose energy was counted from its closed shell's by a second code, as one is here."}, "notes": ["Charges from +1 to −1 were calculated, in a supercell of 48 atoms whose images lie 9.8 Å apart. There, at one mean-value k-point, away from Γ, VASP relaxed eight defect structures with PBEsol, and then, with r²SCAN, the best at each charge that the defect held. A relaxation stops, often at its first step in the second functional, once it is predicted to gain under 4 meV more in the first or 8 meV in the second, and that gain is counted. One that runs out of steps may have up to 50 meV left. The size correction (after Kumagai and Oba) uses a static permittivity of 9 to 75 by axis.", "VASP then ran DD-RSH-CAM on four of the defect's structures and on the perfect cell, with the atoms held. Those are the states that were stable in r²SCAN or might become so, and the hybrid hasn't tested any other charge. The valence-band top is the perfect cell's highest level, moved by r²SCAN's step from its k-point to the true top, and the gap of 6.1 eV is DD-RSH-CAM's by our DFT code. These values leave out spin–orbit coupling, which narrows the ground state's gap by 0.49 eV. DD-RSH-CAM's share of exact exchange falls from 100% at short range to 32% at long range, which is the inverse of the crystal's electronic permittivity, and is half way between at 0.3 Å.", "The remaining notes are on the crystal's structure and ground state.", "r²SCAN puts Cu's and Ag's filled d levels too high, so such a compound's gap is typically 1 to 2 eV too narrow, and can close.", "With spin–orbit coupling a gap in r²SCAN is usually too narrow, so it needn't be nearer the real one than the gap without."], "caution": "Some of these results are doubtful; see the notes after them.", "structure": {"cell": {"a": 3.957, "c": 5.816}, "sites": [["Ag", "1a", 0, 0, 0], ["Bi", "1d", 0.5, 0.5, 0.5], ["F", "4i", 0, 0.5, 0.2734]], "relaxed_in": "r²SCAN", "starting_structure": "a calculated one, made by putting other elements into a structure from the Materials Project or the Crystallography Open Database and relaxing it with the learned potential PET-OMat"}, "values": {"host_band_gap_eV": 6.1, "stable_charges": [1, 0, -1], "transition_levels": [{"charges": "+1/0", "above_valence_band_eV": 2.67, "below_conduction_band_eV": 3.43}, {"charges": "0/-1", "above_valence_band_eV": 3.12, "below_conduction_band_eV": 2.98}]}, "ground_state": {"method": "r²SCAN", "program": "our DFT code", "energy_above_hull_meV_per_atom": 19, "magnetic_order": "none"}, "notes_on_the_results": {"notes": ["As the Fermi level rises through the gap, the defect's charge goes from +1 to 0, then −1. (+1/0) lies 2.67 eV above the valence-band top and 3.43 eV below the conduction-band bottom. (0/−1) lies 3.12 eV above the valence-band top and 2.98 eV below the conduction-band bottom.", "At a charge of −1, it has 2 Ag at 2.39 Å and 2 Bi at 2.62 Å, where F had 2 Bi at 2.38 Å, 2 Ag at 2.54 Å and 5 F at 2.64 to 2.80 Å (of which 5 F are now 3.01 to 3.05 Å away), and lies 0.4 Å off the site. At a charge of 0, with one unpaired electron and 85% of the atoms' spin on one S and two Ag, it has 2 Ag at 2.33 to 2.37 Å, 2 Bi at 2.75 Å and 2 F at 2.98 Å, where F had 2 Bi at 2.38 Å, 2 Ag at 2.54 Å and 5 F at 2.64 to 2.80 Å (of which 3 F are now 3.05 to 3.10 Å away), and lies 0.6 Å off the site. At a charge of +1, with two unpaired electrons and 85% of the atoms' spin on one S and two Ag, it has 2 Ag at 2.31 to 2.35 Å, 2 Bi at 2.83 Å and 2 F at 2.99 Å, where F had 2 Bi at 2.38 Å, 2 Ag at 2.54 Å and 5 F at 2.64 to 2.80 Å (of which 3 F are now 3.01 to 3.07 Å away), and lies 0.6 Å off the site.", "Where a closed shell's last filled and first empty orbitals lay close in energy and were at least partly localised, our DFT code relaxed it in r²SCAN both without spin and as a triplet. For the charge of +1, where they lay 0.22 eV apart, the triplet was then relaxed in VASP too, and there it lies 0.02 eV higher than the closed shell. So the spin at +1 is unsure in r²SCAN. Our DFT code then ran DD-RSH-CAM on both spins, each held at its own structure in r²SCAN. The higher spin's energy is VASP's for the closed shell plus our DFT code's difference, and its atoms' spins are our DFT code's, by Hirshfeld's partition. In DD-RSH-CAM the triplet at +1 is 0.58 eV lower than the closed shell, and takes its place. No state with opposed spins and no net moment was sought.", "At a charge of +1, DD-RSH-CAM leaves a force of 0.8 eV/Å, net of any in the perfect cell, on an atom, so that state might gain up to some tenths of an eV by relaxing.", "Each charge's spin was chosen at a k-point that splits degenerate levels, and in PBEsol unless another came close there or a triplet was run as above, so a higher one may be the true one. Only the nearest neighbours are listed, so longer bonds may be left out.", "In the study in r²SCAN, the last hole at a charge of +1 is bound hardly more deeply, if at all, than one that traps itself in the perfect crystal, which gains 1.46 eV with its self-interaction avoided. So it may belong or pass to the host, and that charge may not be stable. In our tests on seven alkali halides, DD-RSH-CAM's gap was within 0.45 eV of the measured one in five, and 0.8 and 1.3 eV too wide in the two fluorides. So this gap may be too wide, and levels may lie nearer one edge or both than is given."]}, "run_times": {"this_property": ["Our DFT code, r²SCAN DFPT permittivity and Born charges with their ground state (6 atoms, 150 k-points, further k-points of its own for the field's response): 25 s on 4 vCPUs (AMD EPYC).", "Our DFT code, RPA@r²SCAN dielectric matrix at one q-point with its ground state (6 atoms, 4 k-points, 818 empty bands, 150 eV screening cutoff): 14 s on 4 vCPUs (Intel Xeon).", "Our DFT code, DD-RSH-CAM single point (6 atoms, 108 k-points): 21 s on 16 vCPUs (Intel Xeon).", "Our DFT code, DD-RSH-CAM's screened stand-in single point with band energies (6 atoms, 108 k-points, bands at 2 k-points): 31 s on 16 vCPUs (Intel Xeon).", "Our DFT code, r²SCAN single point, 2 runs (6 atoms): 4 s (96 k-points) and 6 s (392 k-points) on 4 vCPUs (AMD EPYC).", "Our DFT code, HSE06 single point with band energies (6 atoms, 108 k-points, bands at 2 k-points): 16 s on 16 vCPUs (Intel Xeon).", "Our DFT code, r²SCAN single point with band energies (6 atoms, 216 k-points, bands at 4 k-points): 4 s on 4 vCPUs (AMD EPYC).", "Our DFT code, r²SCAN DFPT Γ-point phonons, permittivity and Born charges with their ground state (6 atoms, 150 k-points, further k-points of its own for the field's response): 51 s on 4 vCPUs (Intel Xeon).", "pydefect, finite-size charge corrections, 21 runs: 2 to 4 s each on 4 vCPUs, summing to 62 s.", "Our DFT code, r²SCAN relaxation of a supercell's atoms, to compare its spins, 2 runs (48 atoms, 1 k-point): 2.5 min (3 steps) and 5.4 min (spin-polarised, 6 steps) on 4 vCPUs (Intel Xeon).", "Our DFT code, DD-RSH-CAM single point of a supercell, to compare its spins, 2 runs (48 atoms, 1 k-point): 9.1 min and 15 min (spin-polarised) on 4 vCPUs (Intel Xeon).", "Its runs, timed or not, include those on the perfect crystal, and the semilocal search for the defect's structures."]}}